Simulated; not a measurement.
{"formula": "MnSb2N4H8S4", "space_group": "C2/c", "property": "infrared spectrum", "method": {"name": "r²SCAN+rVV10, from the harmonic vibrations at Γ and the Born charges, with those charges from Berry phases, and with the electronic permittivity in PBEsol+U (U = 3.9 eV on Mn)", "program": "dft", "known_error": "In our tests of r²SCAN on 200 measured infrared and Raman lines of 41 crystals, half of the frequencies were within 1.6% and nine in ten within 7%, soft ones worst, but no intensity was compared with a measurement; none of those tests was on a magnet."}, "notes": ["By symmetry, the optical modes are 27Ag + 27Bg, seen in Raman spectra alone; and 29Au + 28Bu, seen in infrared spectra alone.", "Only a few kinds of bond are examined in naming a mode's motion, so it may also stretch others.", "The lines are at their harmonic, transverse frequencies. Stability away from Γ wasn't calculated. Intensities are areas, averaged over directions and for a mole of the formula as it's written. A relative one has the largest as 100, and is null where symmetry forbids the line. Brackets give the direction of the field that is absorbed. Only the main shares of the kinetic energy are given.", "Harmonic stretches of bonds to H lie several per cent above the real ones.", "The values leave out spin–orbit coupling.", "The remaining notes are on the crystal's structure and ground state.", "Without a U, the gap in r²SCAN+rVV10 of a compound with moments on an open d shell can be several times too narrow.", "r²SCAN+rVV10 can choose the wrong magnetic order, or give one to a crystal that really has none."], "caution": "Some of these results are doubtful; see the notes after them.", "values": {"infrared_active_lines": 57, "strongest_line_cm-1": 3421, "its_intensity_km_per_mol": 1235, "total_intensity_km_per_mol": 7946, "highest_polar_longitudinal_frequency_cm-1": 3427, "lines": [{"frequency_cm-1": 43, "symmetry": "Ag", "relative_intensity": null, "raman_active": true, "kinetic_energy": "Sb 78%, S 22%"}, {"frequency_cm-1": 45, "symmetry": "Bg", "relative_intensity": null, "raman_active": true, "kinetic_energy": "Sb 73%, S 24%"}, {"frequency_cm-1": 55, "symmetry": "Bu (⊥ b)", "relative_intensity": 0, "raman_active": false, "kinetic_energy": "Mn 38%, N 34%, S 17%"}, {"frequency_cm-1": 56, "symmetry": "Au (∥ b)", "relative_intensity": 0, "raman_active": false, "kinetic_energy": "Sb 40%, Mn 25%, S 18%"}, {"frequency_cm-1": 58, "symmetry": "Bg", "relative_intensity": null, "raman_active": true, "kinetic_energy": "Sb 71%, S 27%"}, {"frequency_cm-1": 60, "symmetry": "Ag", "relative_intensity": null, "raman_active": true, "kinetic_energy": "Sb 62%, S 33%"}, {"frequency_cm-1": 62, "symmetry": "Au (∥ b)", "relative_intensity": 0, "raman_active": false, "kinetic_energy": "Sb 46%, Mn 27%, S 20%"}, {"frequency_cm-1": 68, "symmetry": "Bu (⊥ b)", "relative_intensity": 0, "raman_active": false, "kinetic_energy": "Sb 37%, Mn 23%, S 22%"}, {"frequency_cm-1": 89, "symmetry": "Bu (⊥ b)", "relative_intensity": 3, "raman_active": false, "kinetic_energy": "Mn 44%, Sb 29%, S 18%"}, {"frequency_cm-1": 89, "symmetry": "Au (∥ b)", "relative_intensity": 0, "raman_active": false, "kinetic_energy": "Mn 48%, Sb 21%, N 18%"}, {"frequency_cm-1": 98, "symmetry": "Bg", "relative_intensity": null, "raman_active": true, "kinetic_energy": "Sb 86%"}, {"frequency_cm-1": 101, "symmetry": "Au (∥ b)", "relative_intensity": 0, "raman_active": false, "kinetic_energy": "Mn 62%, N 21%"}, {"frequency_cm-1": 106, "symmetry": "Bu (⊥ b)", "relative_intensity": 0, "raman_active": false, "kinetic_energy": "Sb 45%, Mn 26%"}, {"frequency_cm-1": 109, "symmetry": "Ag", "relative_intensity": null, "raman_active": true, "kinetic_energy": "S 59%, Sb 31%"}, {"frequency_cm-1": 115, "symmetry": "Bg", "relative_intensity": null, "raman_active": true, "kinetic_energy": "S 81%"}, {"frequency_cm-1": 119, "symmetry": "Au (∥ b)", "relative_intensity": 1, "raman_active": false, "kinetic_energy": "Sb 62%, S 20%"}, {"frequency_cm-1": 123, "symmetry": "Bu (⊥ b)", "relative_intensity": 5, "raman_active": false, "kinetic_energy": "S 32%, Mn 29%, N 22%"}, {"frequency_cm-1": 127, "symmetry": "Ag", "relative_intensity": null, "raman_active": true, "kinetic_energy": "Sb 62%, S 35%"}, {"frequency_cm-1": 128, "symmetry": "Au (∥ b)", "relative_intensity": 11, "raman_active": false, "kinetic_energy": "S 79%"}, {"frequency_cm-1": 139, "symmetry": "Bu (⊥ b)", "relative_intensity": 14, "raman_active": false, "kinetic_energy": "S 45%, N 19%, Mn 19%"}, {"frequency_cm-1": 142, "symmetry": "Bg", "relative_intensity": null, "raman_active": true, "kinetic_energy": "N 60%, H 20%, S 19%", "motion": "shifts N₂H₄ groups"}, {"frequency_cm-1": 152, "symmetry": "Ag", "relative_intensity": null, "raman_active": true, "kinetic_energy": "S 72%"}, {"frequency_cm-1": 152, "symmetry": "Au (∥ b)", "relative_intensity": 6, "raman_active": false, "kinetic_energy": "S 72%"}, {"frequency_cm-1": 158, "symmetry": "Ag", "relative_intensity": null, "raman_active": true, "kinetic_energy": "S 56%, N 20%, Sb 17%"}, {"frequency_cm-1": 171, "symmetry": "Bg", "relative_intensity": null, "raman_active": true, "kinetic_energy": "S 65%, N 28%"}, {"frequency_cm-1": 174, "symmetry": "Au (∥ b)", "relative_intensity": 8, "raman_active": false, "kinetic_energy": "S 36%, N 32%"}, {"frequency_cm-1": 179, "symmetry": "Ag", "relative_intensity": null, "raman_active": true, "kinetic_energy": "N 81%", "motion": "shifts N₂H₄ groups"}, {"frequency_cm-1": 180, "symmetry": "Bu (⊥ b)", "relative_intensity": 2, "raman_active": false, "kinetic_energy": "S 83%"}, {"frequency_cm-1": 181, "symmetry": "Bg", "relative_intensity": null, "raman_active": true, "kinetic_energy": "N 58%, S 30%", "motion": "shifts N₂H₄ groups"}, {"frequency_cm-1": 189, "symmetry": "Bg", "relative_intensity": null, "raman_active": true, "kinetic_energy": "S 92%"}, {"frequency_cm-1": 191, "symmetry": "Ag", "relative_intensity": null, "raman_active": true, "kinetic_energy": "S 50%, N 35%"}, {"frequency_cm-1": 203, "symmetry": "Bu (⊥ b)", "relative_intensity": 13, "raman_active": false, "kinetic_energy": "S 66%, N 18%"}, {"frequency_cm-1": 205, "symmetry": "Au (∥ b)", "relative_intensity": 0, "raman_active": false, "kinetic_energy": "S 40%, N 31%"}, {"frequency_cm-1": 219, "symmetry": "Bu (⊥ b)", "relative_intensity": 8, "raman_active": false, "kinetic_energy": "N 50%, H 23%, Mn 17%"}, {"frequency_cm-1": 227, "symmetry": "Au (∥ b)", "relative_intensity": 0, "raman_active": false, "kinetic_energy": "N 49%, H 18%, Mn 16%"}, {"frequency_cm-1": 240, "symmetry": "Ag", "relative_intensity": null, "raman_active": true, "kinetic_energy": "N 52%, S 25%, H 17%"}, {"frequency_cm-1": 248, "symmetry": "Bu (⊥ b)", "relative_intensity": 5, "raman_active": false, "kinetic_energy": "N 54%, Mn 32%"}, {"frequency_cm-1": 249, "symmetry": "Bg", "relative_intensity": null, "raman_active": true, "kinetic_energy": "N 75%, H 22%", "motion": "shifts N₂H₄ groups"}, {"frequency_cm-1": 251, "symmetry": "Au (∥ b)", "relative_intensity": 9, "raman_active": false, "kinetic_energy": "S 49%, N 23%, Mn 17%"}, {"frequency_cm-1": 258, "symmetry": "Au (∥ b)", "relative_intensity": 16, "raman_active": false, "kinetic_energy": "S 38%, N 30%, Mn 21%"}, {"frequency_cm-1": 258, "symmetry": "Ag", "relative_intensity": null, "raman_active": true, "kinetic_energy": "S 69%, N 18%"}, {"frequency_cm-1": 280, "symmetry": "Bg", "relative_intensity": null, "raman_active": true, "kinetic_energy": "S 62%, N 17%"}, {"frequency_cm-1": 282, "symmetry": "Bu (⊥ b)", "relative_intensity": 15, "raman_active": false, "kinetic_energy": "S 77%, Sb 17%"}, {"frequency_cm-1": 286, "symmetry": "Bg", "relative_intensity": null, "raman_active": true, "kinetic_energy": "N 55%, S 21%, H 20%", "motion": "turns N₂H₄ groups"}, {"frequency_cm-1": 297, "symmetry": "Bu (⊥ b)", "relative_intensity": 56, "raman_active": false, "kinetic_energy": "S 77%, Sb 19%"}, {"frequency_cm-1": 297, "symmetry": "Ag", "relative_intensity": null, "raman_active": true, "kinetic_energy": "S 50%, N 31%"}, {"frequency_cm-1": 304, "symmetry": "Au (∥ b)", "relative_intensity": 3, "raman_active": false, "kinetic_energy": "S 83%"}, {"frequency_cm-1": 309, "symmetry": "Ag", "relative_intensity": null, "raman_active": true, "kinetic_energy": "N 45%, S 36%"}, {"frequency_cm-1": 315, "symmetry": "Bg", "relative_intensity": null, "raman_active": true, "kinetic_energy": "S 78%, Sb 16%"}, {"frequency_cm-1": 330, "symmetry": "Au (∥ b)", "relative_intensity": 16, "raman_active": false, "kinetic_energy": "S 65%"}, {"frequency_cm-1": 335, "symmetry": "Bg", "relative_intensity": null, "raman_active": true, "kinetic_energy": "N 66%, H 22%", "motion": "turns N₂H₄ groups"}, {"frequency_cm-1": 336, "symmetry": "Bu (⊥ b)", "relative_intensity": 10, "raman_active": false, "kinetic_energy": "S 50%, N 22%"}, {"frequency_cm-1": 340, "symmetry": "Ag", "relative_intensity": null, "raman_active": true, "kinetic_energy": "N 77%, H 20%"}, {"frequency_cm-1": 345, "symmetry": "Bu (⊥ b)", "relative_intensity": 15, "raman_active": false, "kinetic_energy": "N 51%, H 17%, Mn 16%", "motion": "stretches Mn–N"}, {"frequency_cm-1": 347, "symmetry": "Au (∥ b)", "relative_intensity": 2, "raman_active": false, "kinetic_energy": "N 54%, H 20%, Mn 15%", "motion": "turns N₂H₄ groups"}, {"frequency_cm-1": 355, "symmetry": "Ag", "relative_intensity": null, "raman_active": true, "kinetic_energy": "S 84%"}, {"frequency_cm-1": 357, "symmetry": "Bg", "relative_intensity": null, "raman_active": true, "kinetic_energy": "S 76%, Sb 16%"}, {"frequency_cm-1": 364, "symmetry": "Bu (⊥ b)", "relative_intensity": 5, "raman_active": false, "kinetic_energy": "N 46%, S 24%, H 17%"}, {"frequency_cm-1": 383, "symmetry": "Au (∥ b)", "relative_intensity": 0, "raman_active": false, "kinetic_energy": "N 57%, H 18%", "motion": "turns N₂H₄ groups"}, {"frequency_cm-1": 479, "symmetry": "Bg", "relative_intensity": null, "raman_active": true, "kinetic_energy": "H 82%, N 18%", "motion": "turns N₂H₄ groups"}, {"frequency_cm-1": 482, "symmetry": "Ag", "relative_intensity": null, "raman_active": true, "kinetic_energy": "H 83%, N 17%", "motion": "turns N₂H₄ groups"}, {"frequency_cm-1": 536, "symmetry": "Bu (⊥ b)", "relative_intensity": 19, "raman_active": false, "kinetic_energy": "H 78%, N 21%", "motion": "turns N₂H₄ groups"}, {"frequency_cm-1": 547, "symmetry": "Au (∥ b)", "relative_intensity": 19, "raman_active": false, "kinetic_energy": "H 81%, N 17%", "motion": "turns N₂H₄ groups"}, {"frequency_cm-1": 602, "symmetry": "Bu (⊥ b)", "relative_intensity": 29, "raman_active": false, "kinetic_energy": "H 89%", "motion": "bends N₂H₄ groups"}, {"frequency_cm-1": 644, "symmetry": "Au (∥ b)", "relative_intensity": 0, "raman_active": false, "kinetic_energy": "H 89%", "motion": "bends N₂H₄ groups"}, {"frequency_cm-1": 649, "symmetry": "Bg", "relative_intensity": null, "raman_active": true, "kinetic_energy": "H 88%", "motion": "bends N₂H₄ groups"}, {"frequency_cm-1": 682, "symmetry": "Ag", "relative_intensity": null, "raman_active": true, "kinetic_energy": "H 87%", "motion": "bends N₂H₄ groups"}, {"frequency_cm-1": 963, "symmetry": "Bu (⊥ b)", "relative_intensity": 9, "raman_active": false, "kinetic_energy": "N 87%", "motion": "stretches N–N"}, {"frequency_cm-1": 967, "symmetry": "Bg", "relative_intensity": null, "raman_active": true, "kinetic_energy": "N 87%", "motion": "stretches N–N"}, {"frequency_cm-1": 969, "symmetry": "Au (∥ b)", "relative_intensity": 0, "raman_active": false, "kinetic_energy": "N 88%", "motion": "stretches N–N"}, {"frequency_cm-1": 971, "symmetry": "Ag", "relative_intensity": null, "raman_active": true, "kinetic_energy": "N 88%", "motion": "stretches N–N"}, {"frequency_cm-1": 1144, "symmetry": "Bg", "relative_intensity": null, "raman_active": true, "kinetic_energy": "H 85%", "motion": "bends N₂H₄ groups"}, {"frequency_cm-1": 1149, "symmetry": "Bu (⊥ b)", "relative_intensity": 5, "raman_active": false, "kinetic_energy": "H 84%, N 16%", "motion": "bends N₂H₄ groups"}, {"frequency_cm-1": 1150, "symmetry": "Ag", "relative_intensity": null, "raman_active": true, "kinetic_energy": "H 87%", "motion": "bends N₂H₄ groups"}, {"frequency_cm-1": 1155, "symmetry": "Au (∥ b)", "relative_intensity": 36, "raman_active": false, "kinetic_energy": "H 86%", "motion": "bends N₂H₄ groups"}, {"frequency_cm-1": 1193, "symmetry": "Bu (⊥ b)", "relative_intensity": 12, "raman_active": false, "kinetic_energy": "H 90%", "motion": "bends N₂H₄ groups"}, {"frequency_cm-1": 1194, "symmetry": "Ag", "relative_intensity": null, "raman_active": true, "kinetic_energy": "H 90%", "motion": "bends N₂H₄ groups"}, {"frequency_cm-1": 1194, "symmetry": "Bg", "relative_intensity": null, "raman_active": true, "kinetic_energy": "H 90%", "motion": "bends N₂H₄ groups"}, {"frequency_cm-1": 1197, "symmetry": "Au (∥ b)", "relative_intensity": 13, "raman_active": false, "kinetic_energy": "H 91%", "motion": "bends N₂H₄ groups"}, {"frequency_cm-1": 1331, "symmetry": "Bg", "relative_intensity": null, "raman_active": true, "kinetic_energy": "H 80%, N 20%", "motion": "bends N₂H₄ groups"}, {"frequency_cm-1": 1332, "symmetry": "Bu (⊥ b)", "relative_intensity": 1, "raman_active": false, "kinetic_energy": "H 80%, N 20%", "motion": "bends N₂H₄ groups"}, {"frequency_cm-1": 1332, "symmetry": "Ag", "relative_intensity": null, "raman_active": true, "kinetic_energy": "H 79%, N 21%", "motion": "bends N₂H₄ groups"}, {"frequency_cm-1": 1334, "symmetry": "Au (∥ b)", "relative_intensity": 2, "raman_active": false, "kinetic_energy": "H 79%, N 21%", "motion": "bends N₂H₄ groups"}, {"frequency_cm-1": 1384, "symmetry": "Au (∥ b)", "relative_intensity": 1, "raman_active": false, "kinetic_energy": "H 84%, N 16%", "motion": "bends N₂H₄ groups"}, {"frequency_cm-1": 1385, "symmetry": "Bu (⊥ b)", "relative_intensity": 1, "raman_active": false, "kinetic_energy": "H 84%, N 16%", "motion": "bends N₂H₄ groups"}, {"frequency_cm-1": 1388, "symmetry": "Ag", "relative_intensity": null, "raman_active": true, "kinetic_energy": "H 84%, N 16%", "motion": "bends N₂H₄ groups"}, {"frequency_cm-1": 1390, "symmetry": "Bg", "relative_intensity": null, "raman_active": true, "kinetic_energy": "H 84%, N 16%", "motion": "bends N₂H₄ groups"}, {"frequency_cm-1": 1592, "symmetry": "Bg", "relative_intensity": null, "raman_active": true, "kinetic_energy": "H 92%", "motion": "bends N₂H₄ groups"}, {"frequency_cm-1": 1597, "symmetry": "Au (∥ b)", "relative_intensity": 4, "raman_active": false, "kinetic_energy": "H 94%", "motion": "bends N₂H₄ groups"}, {"frequency_cm-1": 1597, "symmetry": "Bu (⊥ b)", "relative_intensity": 7, "raman_active": false, "kinetic_energy": "H 96%", "motion": "bends N₂H₄ groups"}, {"frequency_cm-1": 1599, "symmetry": "Ag", "relative_intensity": null, "raman_active": true, "kinetic_energy": "H 94%", "motion": "bends N₂H₄ groups"}, {"frequency_cm-1": 1601, "symmetry": "Bg", "relative_intensity": null, "raman_active": true, "kinetic_energy": "H 97%", "motion": "bends N₂H₄ groups"}, {"frequency_cm-1": 1606, "symmetry": "Bu (⊥ b)", "relative_intensity": 1, "raman_active": false, "kinetic_energy": "H 93%", "motion": "bends N₂H₄ groups"}, {"frequency_cm-1": 1658, "symmetry": "Ag", "relative_intensity": null, "raman_active": true, "kinetic_energy": "H 96%", "motion": "bends N₂H₄ groups"}, {"frequency_cm-1": 1660, "symmetry": "Au (∥ b)", "relative_intensity": 3, "raman_active": false, "kinetic_energy": "H 95%", "motion": "bends N₂H₄ groups"}, {"frequency_cm-1": 3306, "symmetry": "Au (∥ b)", "relative_intensity": 0, "raman_active": false, "kinetic_energy": "H 95%", "motion": "stretches N–H symmetrically"}, {"frequency_cm-1": 3307, "symmetry": "Bu (⊥ b)", "relative_intensity": 25, "raman_active": false, "kinetic_energy": "H 95%", "motion": "stretches N–H symmetrically"}, {"frequency_cm-1": 3307, "symmetry": "Ag", "relative_intensity": null, "raman_active": true, "kinetic_energy": "H 95%", "motion": "stretches N–H symmetrically"}, {"frequency_cm-1": 3309, "symmetry": "Bg", "relative_intensity": null, "raman_active": true, "kinetic_energy": "H 95%", "motion": "stretches N–H symmetrically"}, {"frequency_cm-1": 3320, "symmetry": "Bu (⊥ b)", "relative_intensity": 14, "raman_active": false, "kinetic_energy": "H 95%", "motion": "stretches N–H symmetrically"}, {"frequency_cm-1": 3322, "symmetry": "Bg", "relative_intensity": null, "raman_active": true, "kinetic_energy": "H 95%", "motion": "stretches N–H symmetrically"}, {"frequency_cm-1": 3323, "symmetry": "Au (∥ b)", "relative_intensity": 0, "raman_active": false, "kinetic_energy": "H 95%", "motion": "stretches N–H symmetrically"}, {"frequency_cm-1": 3323, "symmetry": "Ag", "relative_intensity": null, "raman_active": true, "kinetic_energy": "H 96%", "motion": "stretches N–H symmetrically"}, {"frequency_cm-1": 3387, "symmetry": "Bu (⊥ b)", "relative_intensity": 67, "raman_active": false, "kinetic_energy": "H 92%", "motion": "stretches N–H antisymmetrically"}, {"frequency_cm-1": 3388, "symmetry": "Ag", "relative_intensity": null, "raman_active": true, "kinetic_energy": "H 92%", "motion": "stretches N–H antisymmetrically"}, {"frequency_cm-1": 3391, "symmetry": "Bg", "relative_intensity": null, "raman_active": true, "kinetic_energy": "H 92%", "motion": "stretches N–H antisymmetrically"}, {"frequency_cm-1": 3393, "symmetry": "Au (∥ b)", "relative_intensity": 9, "raman_active": false, "kinetic_energy": "H 92%", "motion": "stretches N–H antisymmetrically"}, {"frequency_cm-1": 3418, "symmetry": "Ag", "relative_intensity": null, "raman_active": true, "kinetic_energy": "H 92%", "motion": "stretches N–H antisymmetrically"}, {"frequency_cm-1": 3419, "symmetry": "Au (∥ b)", "relative_intensity": 38, "raman_active": false, "kinetic_energy": "H 92%", "motion": "stretches N–H antisymmetrically"}, {"frequency_cm-1": 3420, "symmetry": "Bg", "relative_intensity": null, "raman_active": true, "kinetic_energy": "H 92%", "motion": "stretches N–H antisymmetrically"}, {"frequency_cm-1": 3421, "symmetry": "Bu (⊥ b)", "relative_intensity": 100, "raman_active": false, "kinetic_energy": "H 92%", "motion": "stretches N–H antisymmetrically"}]}, "structure": {"cell": {"a": 19.521, "b": 4.354, "c": 11.715, "beta": 92.6}, "sites": [["Mn", "4a", 0, 0, 0], ["Sb", "8f", 0.1973, 0.1344, 0.1397], ["N", "8f", 0.0352, 0.3629, 0.3789], ["N", "8f", 0.0682, 0.3669, 0.9269], ["H", "8f", -0.009, 0.4367, 0.3377], ["H", "8f", 0.0658, 0.2674, 0.3195], ["H", "8f", 0.0975, 0.2732, 0.8653], ["H", "8f", 0.1008, 0.4482, 0.9906], ["S", "8f", 0.0947, 0.1707, 0.6538], ["S", "8f", 0.2055, 0.2512, 0.3458]], "relaxed_in": "r²SCAN+rVV10", "starting_structure": "a measured one from the Crystallography Open Database"}, "ground_state": {"method": "r²SCAN+rVV10", "program": "dft", "energy_above_hull_meV_per_atom": 109, "magnetic_order": "antiferromagnetic"}, "notes_on_the_results": {"notes": ["HSE06 gave no electronic permittivity. The response to a field didn't converge with the k-points of our usual mesh, and no finer one was run. So PBEsol stood in for HSE06, with a U of 3.9 eV on Mn. In our tests PBEsol+U's value was 8 to 34% above HSE06's in seven magnets, and 81% in one with a narrow gap, so it doesn't compare well with another crystal's in HSE06.", "The Born charges, as means over directions and each element's atoms, are 2.60 for Mn, 2.62 for Sb, −0.82 for N, 0.39 for H and −1.93 for S. A line's dipole needn't follow from the mean Born charges, since their principal values run from 1.89 to 3.72 for Mn, from 1.53 to 3.58 for Sb, from −1.08 to −0.52 for N, from 0.07 to 0.87 for H and from −3.29 to −1.11 for S."]}, "run_times": {"this_property": ["r²SCAN+rVV10 finite-difference Γ-point phonons with their ground state (38 atoms, 60 k-points, spin-polarised): 65 min on 16 vCPUs (Intel Xeon).", "r²SCAN+rVV10 single point with Berry-phase polarisation, 58 runs (38 atoms, 324 k-points, spin-polarised): 2.3 to 9.5 min each on 16 vCPUs, summing to 4.8 h.", "HSE06 single point (38 atoms, 25 k-points, spin-polarised): 2.1 min on 16 vCPUs (Intel Xeon).", "HSE06 DFPT permittivity and Born charges with their ground state (38 atoms, 25 k-points, spin-polarised): 88 min on 32 vCPUs (Intel Xeon).", "PBEsol+U single point, 2 runs (38 atoms, spin-polarised): 19 s (20 k-points) and 31 s (80 k-points) on 16 vCPUs (Intel Xeon).", "PBEsol+U single point with band energies, 2 runs (38 atoms, 80 k-points, spin-polarised): 48 s (bands at 53 k-points) and 61 s (bands at 106 k-points) on 16 vCPUs (Intel Xeon).", "PBEsol+U DFPT permittivity and Born charges with their ground state (38 atoms, 60 k-points, further k-points of its own for the field's response, spin-polarised): 7.4 min on 16 vCPUs (Intel Xeon).", "Together these used 144 vCPU-hours."]}}